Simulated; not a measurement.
{"formula": "FeNiAl12", "space_group": "Amm2", "property": "a calculation that gave no result", "of": {"calculation": "magnetocrystalline anisotropy", "settings": {"functional": "r2SCAN", "self-consistent": false}}, "method": {"name": "magnetocrystalline anisotropy, for the crystal as relaxed in r²SCAN", "program": "dft"}, "notes": ["The remaining notes are on the crystal's structure and ground state.", "r²SCAN puts the magnetic metals Cr, Fe and Co too low in energy beside many of their compounds, so one that has been made can seem unstable, most of all where that element is among its competing phases."], "caution": "The crystal's structure or ground state is in some doubt; see the notes after the results.", "structure": {"cell": {"a": 8.7, "b": 7.417, "c": 6.415}, "sites": [["Fe", "2a", 0, 0, 0], ["Ni", "2b", 0.5, 0, 0.0714], ["Al", "4c", 0.1503, 0, 0.6865], ["Al", "4c", 0.3489, 0, 0.3945], ["Al", "4d", 0, 0.1804, 0.3321], ["Al", "4e", 0.5, 0.1824, 0.7429], ["Al", "8f", 0.2479, 0.1791, 0.0375]], "relaxed_in": "r²SCAN", "starting_structure": "a guess, made by putting other elements into another crystal's structure, and relaxing or resizing it with learned potentials"}, "ground_state": {"method": "r²SCAN", "program": "dft", "energy_above_hull_meV_per_atom": 52, "magnetic_order": "ferromagnetic", "kind_of_order_is_decided_in_this_method": false}, "notes_on_the_results": {"notes": ["The anisotropy is not settled, since in r²SCAN the moments shrink to 0.01 μB or less, from 0.14 in the ground state.", "The remaining notes are on the crystal's structure and ground state.", "The magnetic order is undecided, since the lowest states are too close to rank with confidence. DFT often gives a metal weak moments that the real one lacks, so this one's may not be real."]}, "run_times": {"this_calculation": ["r²SCAN single point with force-theorem magnetic anisotropy, 2 runs (14 atoms, 216 k-points, spin-polarised): 2.4 to 4.1 min each on 16 vCPUs (AMD EPYC)."]}}